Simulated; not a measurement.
{"series": "decomposition of an adsorbed fragment, as the reaction changes (crystal: diamond; face: (111); cover of the other sites: H; site: two neighbouring top atoms; other atom's group: nothing)", "what_changes": "the reaction", "about": "These values are gathered from the members' own records, and the series may have further members that aren't given here. A pair of members is compared in the methods that have both. The methods disagree on it if two put it in opposite orders, each by more than any stated margin, and it's otherwise too close to tell if one is within that margin. Signs are counted likewise. A percentage is null where the mean size is within the margin. Agreement between methods doesn't show that they're right.", "quantities": [{"quantity": "the barrier from the lowest earlier minimum on the surface to the saddle, in eV", "methods_and_checks": ["Plane-wave PAW DFT on slabs in VASP 6.6.1, with no zero-point terms. A learned potential proposed the structures, r²SCAN+rVV10 converged them, and any other method is a single point on those. This sort of step missed our check against measurements. Against a barrier that we estimated from the measured lifetime of SiH₃ on Si(001) and an assumed prefactor, with zero-point terms added and the lowest of our mechanisms, r²SCAN+rVV10 was 0.34 eV too low (36% of its size). On the same structures the error was 0.34 eV (37%) in HSE06-D3(BJ), 0.53 eV (56%) in rev-vdW-DF2, 0.40 eV (43%) in RPBE. These checks, and any counts of repeated searches, are from calculations in our DFT code, another code. On our DFT code's structures for 81 cases, VASP's barriers and energies differed from that code's by a mean 0.016 eV in r²SCAN+rVV10 (1.4% of their mean size), by 0.009 eV or less in HSE06-D3(BJ) and RPBE (under 1%), and by 0.031 eV in rev-vdW-DF2 (3%). In the 38 quickest of 64 cases that were repeated whole, r²SCAN+rVV10's values differed by a median 0.013 eV (1%). But three of those searches ended with another path or site, and had values up to fourfold, or 1.5 eV, apart. RPBE has no dispersion term, so can put a state that dispersion binds, as it does a large adsorbed molecule, far too high. The methods' agreement is therefore also counted without it. A value “on a cluster” is a hybrid's on the slab, corrected to the named method on a cluster that is cut from it, and so isn't independent of that hybrid's."], "members": [{"member": "BH₂* → BH* + H*, at two neighbouring top atoms (C–BH₂ and bare C)", "r²SCAN+rVV10": 0.95, "CCSD(T) on a cluster": 1.11, "HSE06-D3(BJ)": 1.0, "rev-vdW-DF2": 0.83, "RPBE": 0.88, "ωB97M-V on a cluster": 1.17}, {"member": "CH₃* → CH₂* + H*, at two neighbouring top atoms (C–CH₃ and bare C)", "r²SCAN+rVV10": 1.22, "CCSD(T) on a cluster": 1.32, "HSE06-D3(BJ)": 1.26, "rev-vdW-DF2": 1.09, "RPBE": 1.16, "ωB97M-V on a cluster": 1.35}, {"member": "NH₂* → NH* + H*, at two neighbouring top atoms (C–NH₂ and bare C)", "r²SCAN+rVV10": 1.36, "CCSD(T) on a cluster": 1.5, "HSE06-D3(BJ)": 1.45, "rev-vdW-DF2": 1.18, "RPBE": 1.24, "ωB97M-V on a cluster": 1.55}, {"member": "PH₂* → PH* + H*, at two neighbouring top atoms (C–PH₂ and bare C)", "r²SCAN+rVV10": 0.32, "CCSD(T) on a cluster": 0.42, "HSE06-D3(BJ)": 0.34, "rev-vdW-DF2": 0.21, "RPBE": 0.28, "ωB97M-V on a cluster": 0.46}, {"member": "SiH₃* → SiH₂* + H*, at two neighbouring top atoms (C–SiH₃ and bare C)", "r²SCAN+rVV10": 0.5, "CCSD(T) on a cluster": 0.63, "HSE06-D3(BJ)": 0.52, "rev-vdW-DF2": 0.39, "RPBE": 0.47, "ωB97M-V on a cluster": 0.65}], "agreement": {"margin": 0.03, "all methods but CCSD(T) on a cluster and RPBE and ωB97M-V on a cluster": {"on_each_member's_sign": {"agree": 5, "disagree": 0}, "on_each_pair's_order": {"agree": 10, "disagree": 0}}, "all methods": {"on_each_member's_sign": {"agree": 5, "disagree": 0}, "on_each_pair's_order": {"agree": 10, "disagree": 0}}, "HSE06-D3(BJ) against r²SCAN+rVV10": {"on_each_member's_sign": {"agree": 5, "disagree": 0}, "on_each_pair's_order": {"agree": 10, "disagree": 0}, "mean_difference": 0.044, "mean_absolute_difference_as_percent_of_the_mean_size": 5.1, "mean_absolute_difference_in_changes_between_members_as_percent_of_their_mean_size": 6.1}, "rev-vdW-DF2 against r²SCAN+rVV10": {"on_each_member's_sign": {"agree": 5, "disagree": 0}, "on_each_pair's_order": {"agree": 10, "disagree": 0}, "mean_difference": -0.13, "mean_absolute_difference_as_percent_of_the_mean_size": 14.9, "mean_absolute_difference_in_changes_between_members_as_percent_of_their_mean_size": 5.7}, "CCSD(T) on a cluster against r²SCAN+rVV10": {"on_each_member's_sign": {"agree": 5, "disagree": 0}, "on_each_pair's_order": {"agree": 10, "disagree": 0}, "mean_difference": 0.126, "mean_absolute_difference_as_percent_of_the_mean_size": 14.5, "mean_absolute_difference_in_changes_between_members_as_percent_of_their_mean_size": 5.7}, "RPBE against r²SCAN+rVV10": {"on_each_member's_sign": {"agree": 5, "disagree": 0}, "on_each_pair's_order": {"agree": 10, "disagree": 0}, "mean_difference": -0.064, "mean_absolute_difference_as_percent_of_the_mean_size": 7.4, "mean_absolute_difference_in_changes_between_members_as_percent_of_their_mean_size": 7.5}, "ωB97M-V on a cluster against r²SCAN+rVV10": {"on_each_member's_sign": {"agree": 5, "disagree": 0}, "on_each_pair's_order": {"agree": 10, "disagree": 0}, "mean_difference": 0.166, "mean_absolute_difference_as_percent_of_the_mean_size": 19.1, "mean_absolute_difference_in_changes_between_members_as_percent_of_their_mean_size": 8.2}}}, {"quantity": "the largest rise on the whole way from the reactants to the products, any desorption included, in eV", "methods_and_checks": ["Plane-wave PAW DFT on slabs in VASP 6.6.1, with no zero-point terms. A learned potential proposed the structures, r²SCAN+rVV10 converged them, and any other method is a single point on those. This sort of step missed our check against measurements. Against a barrier that we estimated from the measured lifetime of SiH₃ on Si(001) and an assumed prefactor, with zero-point terms added and the lowest of our mechanisms, r²SCAN+rVV10 was 0.34 eV too low (36% of its size). On the same structures the error was 0.34 eV (37%) in HSE06-D3(BJ), 0.53 eV (56%) in rev-vdW-DF2, 0.40 eV (43%) in RPBE. These checks, and any counts of repeated searches, are from calculations in our DFT code, another code. On our DFT code's structures for 81 cases, VASP's barriers and energies differed from that code's by a mean 0.016 eV in r²SCAN+rVV10 (1.4% of their mean size), by 0.009 eV or less in HSE06-D3(BJ) and RPBE (under 1%), and by 0.031 eV in rev-vdW-DF2 (3%). In the 38 quickest of 64 cases that were repeated whole, r²SCAN+rVV10's values differed by a median 0.013 eV (1%). But three of those searches ended with another path or site, and had values up to fourfold, or 1.5 eV, apart. RPBE has no dispersion term, so can put a state that dispersion binds, as it does a large adsorbed molecule, far too high. The methods' agreement is therefore also counted without it. A value “on a cluster” is a hybrid's on the slab, corrected to the named method on a cluster that is cut from it, and so isn't independent of that hybrid's."], "members": [{"member": "BH₂* → BH* + H*, at two neighbouring top atoms (C–BH₂ and bare C)", "r²SCAN+rVV10": 0.95, "CCSD(T) on a cluster": 1.11, "HSE06-D3(BJ)": 1.0, "rev-vdW-DF2": 0.83, "RPBE": 0.88, "ωB97M-V on a cluster": 1.17}, {"member": "CH₃* → CH₂* + H*, at two neighbouring top atoms (C–CH₃ and bare C)", "r²SCAN+rVV10": 1.22, "CCSD(T) on a cluster": 1.32, "HSE06-D3(BJ)": 1.26, "rev-vdW-DF2": 1.09, "RPBE": 1.16, "ωB97M-V on a cluster": 1.35}, {"member": "NH₂* → NH* + H*, at two neighbouring top atoms (C–NH₂ and bare C)", "r²SCAN+rVV10": 1.36, "CCSD(T) on a cluster": 1.5, "HSE06-D3(BJ)": 1.45, "rev-vdW-DF2": 1.18, "RPBE": 1.24, "ωB97M-V on a cluster": 1.55}, {"member": "PH₂* → PH* + H*, at two neighbouring top atoms (C–PH₂ and bare C)", "r²SCAN+rVV10": 0.32, "CCSD(T) on a cluster": 0.42, "HSE06-D3(BJ)": 0.34, "rev-vdW-DF2": 0.21, "RPBE": 0.28, "ωB97M-V on a cluster": 0.46}, {"member": "SiH₃* → SiH₂* + H*, at two neighbouring top atoms (C–SiH₃ and bare C)", "r²SCAN+rVV10": 0.5, "CCSD(T) on a cluster": 0.63, "HSE06-D3(BJ)": 0.52, "rev-vdW-DF2": 0.39, "RPBE": 0.47, "ωB97M-V on a cluster": 0.65}], "agreement": {"margin": 0.03, "all methods but CCSD(T) on a cluster and RPBE and ωB97M-V on a cluster": {"on_each_member's_sign": {"agree": 5, "disagree": 0}, "on_each_pair's_order": {"agree": 10, "disagree": 0}}, "all methods": {"on_each_member's_sign": {"agree": 5, "disagree": 0}, "on_each_pair's_order": {"agree": 10, "disagree": 0}}, "HSE06-D3(BJ) against r²SCAN+rVV10": {"on_each_member's_sign": {"agree": 5, "disagree": 0}, "on_each_pair's_order": {"agree": 10, "disagree": 0}, "mean_difference": 0.044, "mean_absolute_difference_as_percent_of_the_mean_size": 5.1, "mean_absolute_difference_in_changes_between_members_as_percent_of_their_mean_size": 6.1}, "rev-vdW-DF2 against r²SCAN+rVV10": {"on_each_member's_sign": {"agree": 5, "disagree": 0}, "on_each_pair's_order": {"agree": 10, "disagree": 0}, "mean_difference": -0.13, "mean_absolute_difference_as_percent_of_the_mean_size": 14.9, "mean_absolute_difference_in_changes_between_members_as_percent_of_their_mean_size": 5.7}, "CCSD(T) on a cluster against r²SCAN+rVV10": {"on_each_member's_sign": {"agree": 5, "disagree": 0}, "on_each_pair's_order": {"agree": 10, "disagree": 0}, "mean_difference": 0.126, "mean_absolute_difference_as_percent_of_the_mean_size": 14.5, "mean_absolute_difference_in_changes_between_members_as_percent_of_their_mean_size": 5.7}, "RPBE against r²SCAN+rVV10": {"on_each_member's_sign": {"agree": 5, "disagree": 0}, "on_each_pair's_order": {"agree": 10, "disagree": 0}, "mean_difference": -0.064, "mean_absolute_difference_as_percent_of_the_mean_size": 7.4, "mean_absolute_difference_in_changes_between_members_as_percent_of_their_mean_size": 7.5}, "ωB97M-V on a cluster against r²SCAN+rVV10": {"on_each_member's_sign": {"agree": 5, "disagree": 0}, "on_each_pair's_order": {"agree": 10, "disagree": 0}, "mean_difference": 0.166, "mean_absolute_difference_as_percent_of_the_mean_size": 19.1, "mean_absolute_difference_in_changes_between_members_as_percent_of_their_mean_size": 8.2}}}, {"quantity": "the reaction energy, in eV", "methods_and_checks": ["Plane-wave PAW DFT on slabs in VASP 6.6.1, with no zero-point terms. A learned potential proposed the structures, r²SCAN+rVV10 converged them, and any other method is a single point on those. This sort of step missed our check against measurements. Against a barrier that we estimated from the measured lifetime of SiH₃ on Si(001) and an assumed prefactor, with zero-point terms added and the lowest of our mechanisms, r²SCAN+rVV10 was 0.34 eV too low (36% of its size). On the same structures the error was 0.34 eV (37%) in HSE06-D3(BJ), 0.53 eV (56%) in rev-vdW-DF2, 0.40 eV (43%) in RPBE. These checks, and any counts of repeated searches, are from calculations in our DFT code, another code. On our DFT code's structures for 81 cases, VASP's barriers and energies differed from that code's by a mean 0.016 eV in r²SCAN+rVV10 (1.4% of their mean size), by 0.009 eV or less in HSE06-D3(BJ) and RPBE (under 1%), and by 0.031 eV in rev-vdW-DF2 (3%). In the 38 quickest of 64 cases that were repeated whole, r²SCAN+rVV10's values differed by a median 0.013 eV (1%). But three of those searches ended with another path or site, and had values up to fourfold, or 1.5 eV, apart. RPBE has no dispersion term, so can put a state that dispersion binds, as it does a large adsorbed molecule, far too high. The methods' agreement is therefore also counted without it. A value “on a cluster” is a hybrid's on the slab, corrected to the named method on a cluster that is cut from it, and so isn't independent of that hybrid's."], "members": [{"member": "BH₂* → BH* + H*, at two neighbouring top atoms (C–BH₂ and bare C)", "r²SCAN+rVV10": 0.12, "CCSD(T) on a cluster": 0.03, "HSE06-D3(BJ)": 0.06, "rev-vdW-DF2": 0.11, "RPBE": 0.18, "ωB97M-V on a cluster": 0.11}, {"member": "CH₃* → CH₂* + H*, at two neighbouring top atoms (C–CH₃ and bare C)", "r²SCAN+rVV10": 0.04, "CCSD(T) on a cluster": -0.04, "HSE06-D3(BJ)": 0.04, "rev-vdW-DF2": 0.07, "RPBE": 0.11, "ωB97M-V on a cluster": -0.01}, {"member": "NH₂* → NH* + H*, at two neighbouring top atoms (C–NH₂ and bare C)", "r²SCAN+rVV10": 0.04, "CCSD(T) on a cluster": -0.02, "HSE06-D3(BJ)": 0.05, "rev-vdW-DF2": 0.04, "RPBE": 0.05, "ωB97M-V on a cluster": 0.0}, {"member": "PH₂* → PH* + H*, at two neighbouring top atoms (C–PH₂ and bare C)", "r²SCAN+rVV10": -0.77, "CCSD(T) on a cluster": -0.94, "HSE06-D3(BJ)": -0.84, "rev-vdW-DF2": -0.81, "RPBE": -0.75, "ωB97M-V on a cluster": -0.88}, {"member": "SiH₃* → SiH₂* + H*, at two neighbouring top atoms (C–SiH₃ and bare C)", "r²SCAN+rVV10": -0.4, "CCSD(T) on a cluster": -0.51, "HSE06-D3(BJ)": -0.51, "rev-vdW-DF2": -0.47, "RPBE": -0.4, "ωB97M-V on a cluster": -0.45}], "agreement": {"margin": 0.03, "all methods but CCSD(T) on a cluster and RPBE and ωB97M-V on a cluster": {"on_each_member's_sign": {"agree": 5, "disagree": 0}, "on_each_pair's_order": {"agree": 7, "disagree": 0, "too_close_to_tell": 3}}, "all methods": {"on_each_member's_sign": {"agree": 2, "disagree": 1, "too_close_to_tell": 2}, "on_each_pair's_order": {"agree": 7, "disagree": 0, "too_close_to_tell": 3}}, "HSE06-D3(BJ) against r²SCAN+rVV10": {"on_each_member's_sign": {"agree": 5, "disagree": 0}, "on_each_pair's_order": {"agree": 7, "disagree": 0, "too_close_to_tell": 3}, "mean_difference": -0.046, "mean_absolute_difference_as_percent_of_the_mean_size": 18.2, "mean_absolute_difference_in_changes_between_members_as_percent_of_their_mean_size": 14.0}, "rev-vdW-DF2 against r²SCAN+rVV10": {"on_each_member's_sign": {"agree": 5, "disagree": 0}, "on_each_pair's_order": {"agree": 9, "disagree": 0, "too_close_to_tell": 1}, "mean_difference": -0.018, "mean_absolute_difference_as_percent_of_the_mean_size": 10.9, "mean_absolute_difference_in_changes_between_members_as_percent_of_their_mean_size": 10.8}, "CCSD(T) on a cluster against r²SCAN+rVV10": {"on_each_member's_sign": {"agree": 2, "disagree": 1, "too_close_to_tell": 2}, "on_each_pair's_order": {"agree": 9, "disagree": 0, "too_close_to_tell": 1}, "mean_difference": -0.102, "mean_absolute_difference_as_percent_of_the_mean_size": 37.2, "mean_absolute_difference_in_changes_between_members_as_percent_of_their_mean_size": 11.3}, "RPBE against r²SCAN+rVV10": {"on_each_member's_sign": {"agree": 5, "disagree": 0}, "on_each_pair's_order": {"agree": 9, "disagree": 0, "too_close_to_tell": 1}, "mean_difference": 0.032, "mean_absolute_difference_as_percent_of_the_mean_size": 11.7, "mean_absolute_difference_in_changes_between_members_as_percent_of_their_mean_size": 8.6}, "ωB97M-V on a cluster against r²SCAN+rVV10": {"on_each_member's_sign": {"agree": 3, "disagree": 0, "too_close_to_tell": 2}, "on_each_pair's_order": {"agree": 9, "disagree": 0, "too_close_to_tell": 1}, "mean_difference": -0.052, "mean_absolute_difference_as_percent_of_the_mean_size": 19.0, "mean_absolute_difference_in_changes_between_members_as_percent_of_their_mean_size": 9.5}}}]}